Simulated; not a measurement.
{"formula": "ScHfCu4", "space_group": "F-43m", "property": "Bader charges", "method": {"name": "r²SCAN, with Bader's analysis of the density", "program": "our DFT code", "known_error": "In our tests on over 100 crystals, our DFT code's and VASP's mean charges of an element differed by 0.01 e in the median, and by about 0.3 e at most, in perchlorates, where our DFT code's match a calculation with all the electrons."}, "notes": ["A Bader charge is not an oxidation state: in a salt it's usually smaller, and in an alloy it also counts how the atoms share the space.", "Our own script averages the atoms' charges, and gives any maximum of the density on a bond between two like atoms of a non-metal or metalloid to those atoms.", "Electrons between the atoms, as in an electride, count as an atom's unless the density has a maximum there.", "The values leave out spin–orbit coupling."], "values": {"mean_charges_e": {"Sc": 1.52, "Hf": 1.32, "Cu": -0.71}, "mean_basin_volumes_Å3": {"Sc": 11.0, "Hf": 15.9, "Cu": 15.3}}, "structure": {"cell": {"a": 7.059}, "sites": [["Sc", "4a", 0, 0, 0], ["Hf", "4c", 0.25, 0.25, 0.25], ["Cu", "16e", 0.625, 0.625, 0.625]], "relaxed_in": "r²SCAN", "starting_structure": "a calculated one from the Alexandria database"}, "ground_state": {"method": "r²SCAN", "program": "our DFT code", "energy_above_hull_meV_per_atom": 87, "magnetic_order": "none"}, "notes_on_the_results": {"notes": ["The remaining notes are on the crystal's structure and ground state.", "Another structure of this formula, one from OQMD in space group P4/mmm, lies 70 meV per atom below the crystal."]}, "run_times": {"this_property": ["Our DFT code, r²SCAN single point with Bader charges (6 atoms, 1,024 k-points): 18 s on 4 vCPUs (Intel Xeon)."]}}